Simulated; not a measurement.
{"formula": "Y4GaS2", "space_group": "Cmcm", "property": "magnetic ground state among collinear orders", "method": {"name": "r²SCAN", "program": "dft", "known_error": "On metals with no moment on V to Ni or in an f shell in our tests, it told rightly whether a magnet has a net moment or is an antiferromagnet in 4 of 7, gave moments to 7 of 18 that have no magnetic order, and made weak magnets' moments several times too large. Its competing phases and elements may have used one too. Put on one zero, their energies agreed within 0.13 meV per atom in nine of ten, but about one magnetic run in fifty ended in another state."}, "notes": ["The polarisation is averaged over about 0.1 eV.", "This is the lowest state found from eight collinear starts."], "caution": "Some of these results are doubtful; see the notes after them.", "structure": {"cell": {"a": 3.901, "b": 12.951, "c": 13.351}, "sites": [["Y", "4a", 0, 0, 0], ["Y", "4c", 0, 0.4388, 0.25], ["Y", "8f", 0, 0.2716, 0.6207], ["Ga", "4c", 0, 0.1087, 0.25], ["S", "8f", 0, 0.3644, 0.0598]], "relaxed_in": "r²SCAN", "starting_structure": "a calculated one from the Alexandria database"}, "values": {"magnetic_order": "ferromagnetic", "kind_of_order_is_decided_in_this_method": false, "net_moment_μB_per_formula_unit": 0.21, "magnetisation_T": 0.015, "spin_polarisation_at_fermi_level_percent": 3}, "ground_state": {"method": "r²SCAN", "program": "dft", "energy_above_hull_meV_per_atom": 2}, "notes_on_the_results": {"notes": ["Its moments are too faint for the states to be ranked, so the kind of order isn't decided.", "The pairs that S bridges at over 140° are Y–S–Y at 5.40 Å (174°). The moment lies between the atoms. DFT often gives a metal weak moments that the real one lacks, so this one's may not be real."]}}